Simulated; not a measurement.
{"formula": "HoMnO3", "space_group": "P6_3cm", "property": "relaxed structure and ground state", "method": {"name": "optB88-vdW", "program": "VASP 6.6.1", "in_general": "The crystal is relaxed with density functional theory in VASP, a plane-wave PAW code, using optB88-vdW, a nonlocal van der Waals functional, with spin. DFT starts from a learned potential's guess (PET-MAD or PET-OMat) where that lies near the starting structure, and from the starting structure too where the guess goes far. A few collinear magnetic orders are tried wherever a moment survives, and the relaxation keeps the starting symmetry unless such an order lowers it. All this is at 0 K, for perfectly ordered crystals, without zero-point energy, spin–orbit coupling or a Hubbard U. VASP gives the energies, forces and stresses, and our own optimiser moves the atoms and the cell, with the stress corrected for the finite cutoff.", "caveats": ["Holding 4f in the core can leave false steps in formation energy against La and Lu, which keep it in the valence. We haven't measured them in optB88-vdW. A frozen 4f shell overstates the lanthanides' contraction. In our r²SCAN tests against measured cells, insulators' volumes were typically 2% too large with Pr or Nd and 1 to 2% too small with Dy to Tm, against 0.5% too large with Y, La or Lu.", "This functional's exchange is a GGA's, which makes a magnetic insulator's gap far too narrow, or closes it. In our test rev-vdW-DF2 gave NiCl₂ 1.0 eV, where HSE06 gave 4.2.", "Our PAW files hold the 4f electrons of Ho in the core, as those of a trivalent ion, so its 4f moments and levels are left out unless a method treats that shell by name."]}, "notes": ["Ho is calculated as trivalent, with its 4f electrons held in the core, so their moment and levels are left out.", "Holding 4f in the core can leave false steps in formation energy against La and Lu, which keep it in the valence. We haven't measured them in optB88-vdW. A frozen 4f shell overstates the lanthanides' contraction. In our r²SCAN tests against measured cells, insulators' volumes were typically 2% too large with Pr or Nd and 1 to 2% too small with Dy to Tm, against 0.5% too large with Y, La or Lu.", "This functional's exchange is a GGA's, which makes a magnetic insulator's gap far too narrow, or closes it. In our test rev-vdW-DF2 gave NiCl₂ 1.0 eV, where HSE06 gave 4.2."], "structure": {"cell": {"a": 6.091, "c": 11.493}, "sites": [["Ho", "2a", 0, 0, 0], ["Ho", "4b", "1/3", "2/3", 0.0476], ["Mn", "6c", 0.3338, 0, 0.2774], ["O", "2a", 0, 0, 0.3003], ["O", "4b", "1/3", "2/3", 0.2578], ["O", "6c", 0.304, 0, 0.1144], ["O", "6c", 0.3619, 0, 0.4401]], "relaxed_in": "optB88-vdW", "starting_structure": "a measured one from the Crystallography Open Database", "before_relaxation": {"space_group": "P6_3cm", "cell": {"a": 6.141, "c": 11.412}, "sites": [["Ho", "2a", 0, 0, 0], ["Ho", "4b", "1/3", "2/3", 0.0425], ["Mn", "6c", 0.3224, 0, 0.2731], ["O", "2a", 0, 0, 0.2968], ["O", "4b", "1/3", "2/3", 0.2561], ["O", "6c", 0.3054, 0, 0.1131], ["O", "6c", 0.3567, 0, 0.4405]]}}, "values": {"volume_Å3_per_atom": 12.31, "density_g_per_cm3": 7.23, "formation_energy_eV_per_atom": -2.962, "band_gap_eV": 0.61, "least_direct_gap_eV": 0.62, "magnetic_order_without_4f_moments": "ferrimagnetic", "net_spin_moment_without_4f_moments_μB_per_formula_unit": 1.33, "largest_atomic_spin_moment_without_4f_moments_μB": 3.05}, "measured": ["Measured at an unlisted temperature: a = 6.141 Å and c = 11.412 Å (Muñoz et al., Chemistry of Materials 13, 1497, 2001; COD 4002323). The relaxed volume is 0.9% smaller. In the measured cell, the relaxed fractional coordinates put every atom within 0.08 Å of its measured place."], "notes_on_the_results": {"notes": ["Relaxed HoMnO₃: space group P6_3cm, 30 atoms in the primitive cell, 12.31 Å³ per atom, 7.23 g/cm³", "Neighbours: Ho1 and Ho2 have 7 O at 2.26 to 2.42 Å. Mn has 5 O (2 at 1.88, 2 at 2.04 and 1 at 2.05 Å) [MnO₅ trigonal bipyramid]. O1 and O2 have 3 Mn at 2.04 to 2.05 Å and 1 Ho at 2.30 to 2.42 Å. O3 and O4 have 1 Mn at 1.88 Å and 3 Ho at 2.26 to 2.31 Å. The shortest Ho–Mn distance is 3.27 Å, Mn–Mn 3.51 Å and Ho–Ho 3.52 Å.", "Formation energy: −2.962 eV per atom, from hcp Ho (space group P6_3/mmc), antiferromagnetic γ-Mn (space group I4/mmm, not its usual form) and O₂ molecules.", "Magnetism: undecided, since the lowest states are too close to rank with confidence. One has opposed spins and no net moment, and the results here are for another, which is ferrimagnetic, with a net moment of 1.33 μB per formula unit (μ₀M = 0.252 T). Spins are opposed in 2/3 of the Mn–Mn pairs at 3.52 Å. The moments within atomic spheres, whose radii are about 0.4 of each atom's shortest bond and so grow with it, are Mn 3.05 and −2.93; O4 0.04 and −0.03 μB. Ho's 4f moment is left out, since its 4f electrons are held in the core.", "This is the lowest state found from 11 collinear starts. On the structure relaxed from parallel spins, rougher runs with fewer k-points give the states these energies in meV per Mn, by the share of Mn–Mn pairs that are opposed: 2/3 at 3.54 Å and 5/9 at 6.08 Å, −71; this order (2/3 at 3.54 Å and 4/9 at 6.08 Å), −71; 2/3 at 3.54 Å and 2/3 at 6.08 Å, −66; 4/9 at 3.54 Å and 7/9 at 6.08 Å, −44; parallel, 0. With each relaxed and with the full k-points, this state lies 76 meV per Mn below parallel spins. The order that is lowest in the list ends 0.2 meV per Mn above this one. The list leaves out further states, from −37 up. In the list, the state at 0 is a metal.", "Band gap (optB88-vdW): 0.61 eV, indirect, from a point near k = (0.29, 0, 0) to Γ. Both edges belong to the majority spin. The least direct gap within one spin is 0.62 eV, at Γ. Here k is in the reciprocal axes of the conventional cell."], "on_the_method": {"caveats": ["Its ground state is ferrimagnetic by opposed spins, unequal in size or number, on sites that are all alike in the starting structure."]}}, "run_times": {"this_calculation": ["The learned potential PET-OMat, first guess at the structure, which DFT may not use (30 atoms): 8 s on 4 vCPUs (AMD EPYC).", "VASP, optB88-vdW single point, 21 runs (spin-polarised): from 1.9 min (30 atoms, 18 k-points, light settings) to 36 min (60 atoms, 54 k-points) on 32 vCPUs, summing to 3.6 h.", "The learned potential PET-OMat, finite-difference Hessian to precondition DFT's relaxation, 4 runs: from 15 s (30 atoms) to 20 s (60 atoms) on 4 vCPUs (AMD EPYC), summing to 66 s.", "VASP, optB88-vdW relaxation, 4 runs (spin-polarised): from 12 min (30 atoms, 32 k-points, 4 steps) to 2.0 h (60 atoms, 16 k-points, 5 steps) on 32 vCPUs, summing to 2.7 h.", "VASP, optB88-vdW single point with band energies (30 atoms, 108 k-points, bands at 89 k-points, spin-polarised): 34 min on 32 vCPUs (Intel Xeon).", "Together these used 218 vCPU-hours."]}}